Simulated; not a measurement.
{"formula": "Fe10O11", "space_group": "P-1", "property": "effective masses", "method": {"name": "r²SCAN+U without spin–orbit coupling or phonons, as the bare bands' conductivity masses, averaged over each edge's carriers at 300 K", "program": "The DFT code and BoltzTraP2 26.3.1"}, "notes": ["A carrier's mass is the harmonic mean over directions.", "The distance to the next band is the least at one k-point, among the states within 0.1 eV of the edge.", "The moments are held in their order, which a real crystal may have lost at 300 K. Another order, even of nearly the same energy, can halve or double a heavy mass.", "Values are capped at 50 mₑ. A heavier mass is only rough, and the interpolation's noise can make it far too light.", "The calculated cell is nearly 44 copies of a smaller one. That folds the bands, so the next band can be the same one, brought from another wavevector.", "These masses can depend strongly on the U, and with the same U two codes differed by a quarter in one of our tests. Real carriers in such a crystal may hop as small polarons, which are left out.", "The remaining notes are on the crystal's structure and ground state.", "In our tests on oxides, the gap in r²SCAN with a U missed measured ones by 0.5 eV on average, and was about as often too wide as too narrow.", "r²SCAN+U can choose the wrong magnetic order, or give one to a crystal that really has none."], "caution": "Some of these results are doubtful; see the notes after them.", "structure": {"cell": {"a": 6.68, "b": 6.841, "c": 10.635, "alpha": 97.2, "beta": 103.52, "gamma": 108.25}, "sites": [["Fe", "1a", 0, 0, 0], ["Fe", "1b", 0, 0, 0.5], ["Fe", "2i", 0.082, 0.4416, 0.1353], ["Fe", "2i", 0.0914, 0.4642, 0.6416], ["Fe", "2i", 0.1675, 0.9157, 0.2763], ["Fe", "2i", 0.2627, 0.3609, 0.4033], ["Fe", "2i", 0.2736, 0.3484, 0.91], ["Fe", "2i", 0.3529, 0.8157, 0.5495], ["Fe", "2i", 0.369, 0.8248, 0.0515], ["Fe", "2i", 0.4429, 0.2581, 0.6867], ["Fe", "2i", 0.4694, 0.2695, 0.1853], ["O", "2i", 0.027, 0.7178, 0.5485], ["O", "2i", 0.0629, 0.739, 0.0756], ["O", "2i", 0.1321, 0.1843, 0.7024], ["O", "2i", 0.1514, 0.171, 0.1971], ["O", "2i", 0.2378, 0.6537, 0.3366], ["O", "2i", 0.2265, 0.608, 0.8395], ["O", "2i", 0.3184, 0.0856, 0.4675], ["O", "2i", 0.3456, 0.1189, 0.9941], ["O", "2i", 0.397, 0.5294, 0.1183], ["O", "2i", 0.428, 0.5547, 0.6224], ["O", "2i", 0.4785, 0.0094, 0.2516]], "relaxed_in": "r²SCAN+U (U = 2.5 eV on Fe)", "starting_structure": "a calculated one from the Materials Project"}, "values": {"electron_mass_mₑ": "over 50", "electron_masses_by_direction_mₑ": {"at 2° from [10−1]": 37, "at 28° from [101]": "over 50", "normal to the ac plane": "over 50"}, "electron_density_of_states_mass_mₑ": 22, "effective_density_of_conduction_states_at_300_K_per_cm3": 2.6e+21, "distance_to_the_next_conduction_band_of_its_spin_eV": 0.0, "hole_mass_mₑ": "over 50", "hole_masses_by_direction_mₑ": {"at 13° from [1−10]": "over 50", "at 26° from the normal to the ac plane": "over 50", "at 13° from c": "over 50"}, "hole_density_of_states_mass_mₑ": 26, "effective_density_of_valence_states_at_300_K_per_cm3": 3.3e+21, "distance_to_the_next_valence_band_of_its_spin_eV": 0.01}, "ground_state": {"method": "r²SCAN+U", "program": "dft", "energy_above_hull_meV_per_atom": 41, "magnetic_order": "antiferromagnetic"}, "notes_on_the_results": {"notes": ["Electrons: 36.9 mₑ at 2° from [10−1], 140 at 28° from [101] and 4500 normal to the ac plane, with a harmonic mean of 87. Their density-of-states mass, with all bands and valleys, is 22.3 mₑ. At the edge's own wavevector, the next band of its spin lies 0.04 eV higher. Among the states within 0.1 eV of the edge, that vertical distance falls to zero.", "Holes: 1400 mₑ at 13° from [1−10], 2800 at 26° from the normal to the ac plane and 5200 at 13° from c, with a harmonic mean of 2400. Their density-of-states mass, with all bands and valleys, is 25.9 mₑ. At the edge's own wavevector, the next band of its spin lies 0.02 eV lower. Among the states within 0.1 eV of the edge, that vertical distance falls to about 0.01 eV.", "The remaining notes are on the crystal's structure and ground state.", "The lowest calculated mixture of competing phases rests on the fitted energy of Fe, with which that metal's compounds are usually off by 0.1 eV for each of its atoms, and seldom by over 0.3. Alloys and other metal-rich compounds of Fe are left out in r²SCAN+U, and one of them might lower the mixture."], "on_the_method": {"known_error": "We have no test on magnets or on bands as narrow as its electrons' and holes', whose masses depend strongly on the functional and the U, and whose real carriers often hop as small polarons."}}, "run_times": {"this_property": ["r²SCAN+U single point with band energies, 9 runs (84 atoms, 56 k-points, spin-polarised): from 2.1 min (bands at 2 k-points) to 7.2 min (bands at 108 k-points) on 16 vCPUs (AMD EPYC), summing to 47 min.", "BoltzTraP2, band interpolation and Boltzmann transport (84 atoms, 50 bands, 37 irreducible k-points): 7 s on 4 vCPUs (AMD EPYC).", "Together these used 13 vCPU-hours."]}}